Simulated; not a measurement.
{"step": "Rh(acac)(CO)2* → Rh(CO)2* + acac*", "covered_by": "CH3*, 10 in the cell, or 5.6 a nm²", "abbreviations": {"acac": "acetylacetonate, C5H7O2"}, "face": "Rh(211)", "about": "Part of a network of reactions for the thermal atomic layer deposition of Rh on itself. The slab was cut from the crystal at rev-vdW-DF2's lattice (a = 3.811 Å), and is 8.4 Å thick, with its lowest 50% of atoms held. It has (111) terraces three atoms wide, between (100) steps. In rev-vdW-DF2's tests of this slab with Cl, CO and an adatom, a finer k-mesh than the energies' moved an energy of adsorption by up to 0.02 eV (1.3%), a wider cell (where the site was the same) by 0.006 eV (0.4%), and more held layers by 0.03 eV (1.7%), where the percentages are of those energies' mean size. The clean slab has no moment in rev-vdW-DF2, but r²SCAN+rVV10 has a magnetic state that is 2 meV an atom lower, which isn't used.", "method": "Plane-wave PAW DFT in our DFT code. rev-vdW-DF2 made the structures and vibrations, from starts that learned potentials proposed, and r²SCAN+rVV10, optB88-vdW and RPBE are single points on those structures. optB88-vdW is close kin to rev-vdW-DF2, so their agreement shows little. RPBE has no dispersion, so it binds large fragments too weakly, to the slab and to each other. A star marks what is adsorbed. Energies are electronic, with no zero-point energy unless they say so. PET-MAD ran with D3 dispersion. The slab is Rh120, with its lowest 60 atoms held, in a cell of 1.78 nm² by 27.5 Å, with a dipole correction. Its k-mesh is 2×2 shifted for structures and 2×2 shifted for energies, which are extrapolated from a Gaussian smearing of 0.2 eV. Each energy had a search for lower electronic states. rev-vdW-DF2's also tested for a magnet, and the other methods have spin only where it found one. In a bond or a structure the slab's atoms are marked (s) and the layer's (l), and z is from the slab's highest atom under the layer alone. Atoms count as bonded within 1.22 times the sum of their covalent radii plus 0.1 Å, and hollows of different stacking aren't told apart. Wavenumbers are with the slab held still, so by the reduced mass the stretch of a bond to one of its atoms is too low, by up to about half where that atom is much the lighter. The layer is held still too, so the stretch of a heavy atom's bond to one of its light atoms can be several times too low. The layer's copies are spectators, and whatever the equation names is added to them. Every structure has that same count, which stay whole on the slab but are arranged anew, and its energy is taken against the layer alone, as its own search arranged it, which needn't be the lowest way. What is added can squeeze the spectators into the rest of a small cell, which can cost more than on a wide face at this coverage. Only a metal atom that is added, bare or in a complex, may bond to spectators, and not if one of its ligands is their like. Any other bond to one counts as another species, and so as another step. Whether such a layer would form, or last at a process's temperature, isn't tested here. Each reactant and product is at its lowest found, in a cell of its own with the whole layer. But Rh(acac)(CO)2* was sought by landing the free molecule, so a lower form may lie behind a barrier. A path may pass through such a form, and the values still count from the given one.", "the_layer_alone_in_rev-vdW-DF2": {"copies_by_their_bonds": {"C to 1 Rh": 6, "C to 2 Rh; H to 1 Rh": 4}}, "search": "The learned potential PET-MAD began 32 scans, tried tops in 64 further arrangements of the spectators, and refined the lowest. DFT tried 2 of its lowest paths, and a lower one may exist. Moves between sites, of the spectators too, are taken to be faster than the step.", "known_errors": ["Against 15 barriers of small molecules on Ru, Rh, Ir and NiAl, derived from measurements (three are those of functionals that match molecular beams, one of them RPBE), the mean absolute error was 0.41 eV (46% of the mean size) in rev-vdW-DF2, 0.50 (55%) in r²SCAN+rVV10, 0.35 (39%) in optB88-vdW and 0.16 (18%) in RPBE. On average rev-vdW-DF2 put the 7 from the gas 0.56 eV (77%) too low, the 5 splittings on the surface 0.29 eV (31%) too low and the 3 recombinations 0.28 eV (22%) too high. In rev-vdW-DF2, 29 differences between them of over 0.2 eV (0.87 on average) were 58% off, and 86% had the right sign. So rev-vdW-DF2 missed our pass mark (0.2 eV and 25%, with differences under 50% off and 85% right in sign). RPBE met it. Trends between faces are barely tested. No measured case had a halogen, a precursor or a large ligand, or was on Mo or a silicide.", "In all 26 whole reactions that were checked against tabulated enthalpies (of metal halides, carbonyls and RuO₄), all four methods put the way from the gaseous precursor to the film too far uphill, by a mean 1.6 to 1.9 eV a molecule (47% to 57% of the mean size). Their spread doesn't show this error, and how it's shared among the steps is unknown.", "That check is of clean faces. Among spectators only two values were checked, water's binding among O on Ru and CO's barrier to burning among O on Rh (with 0.44 of a layer, against the measured 0.5), and the mean absolute error was 0.18 eV (20% of the mean size) in rev-vdW-DF2, 0.33 (37%) in r²SCAN+rVV10, 0.18 (21%) in optB88-vdW and 0.27 (30%) in RPBE. These are too few for a pass.", "A lower arrangement may exist. A fragment that is no step's reactant has seldom had such a start.", "Of 161 random states and tops on covered faces, a search twice as long from another seed found one lower by over 0.1 eV for 29 (18%), by 1.12 eV at most, and only a higher one for 25. It found one for 1 of the 2 that had none.", "In 14 random cases with no spin in the narrower cells, VASP's r²SCAN+rVV10 gave the saddles' heights over their two ends within 0.008 eV of this program's on average (1.0% of their mean size), and 0.04 eV at worst."], "outcome": "The top is a saddle that was converged on DFT's forces, with a negative curvature along its mode. DFT relaxations from its two sides gave the structures before and after it. Those could stop at 0.05 eV/Å, so either may be a shelf and no true minimum.", "top_above_the_reactants_eV": {"covered": {"rev-vdW-DF2": 0.34, "r²SCAN+rVV10": 0.36, "optB88-vdW": 0.27, "RPBE": 0.28, "range": "0.09 eV, 29% of their mean size (0.09 eV without RPBE)"}, "clean": {"rev-vdW-DF2": 0.33, "r²SCAN+rVV10": 0.34, "optB88-vdW": 0.36, "RPBE": 0.39}}, "top_above_the_free_molecule_eV": {"covered": {"rev-vdW-DF2": -2.01, "r²SCAN+rVV10": -2.61, "optB88-vdW": -2.06, "RPBE": 1.48, "range": "4.09 eV, 200% of their mean size (0.60 eV without RPBE)", "signs": "differ, but only by RPBE's"}, "clean": {"rev-vdW-DF2": -3.79, "r²SCAN+rVV10": -4.43, "optB88-vdW": -3.72, "RPBE": -1.3}}, "rise_of_the_top_from_the_clean_face_eV": {"rev-vdW-DF2": 1.79, "r²SCAN+rVV10": 1.82, "optB88-vdW": 1.66, "RPBE": 2.78, "range": "1.12 eV, 56% of their mean size (0.16 eV without RPBE)", "signs": "agree"}, "entrance": "PET-MAD pressed the molecule through the layer onto the slab and lifted it off in several ways, and DFT relaxed only the highest point of the lowest one or two, with the height of its centre held and springs that keep its bonds from stretching far, which can raise it. A point whose layer then moved by over 0.8 Å is passed over, so the easiest way in may be lower. It lay 4.1 Å from the slab, and at -0.50 eV against the free molecule in rev-vdW-DF2. So no clear barrier over the gas was seen, but the potential may hide one further in. The layer moved by up to 0.5 Å in that relaxation, so a point further in may lie higher.", "rates": {"about": "By transition-state theory, at kT/h over the highest in free energy of the top and the two sides, with no tunnelling, diffusion or count of equivalent paths. Where two fragments meet, a constant is per site, and is to be multiplied by both coverages. The adsorbate's atoms vibrate harmonically on a rigid slab, with imaginary modes and those under 50 cm⁻¹ raised to that, which understates the entropy of what is loosely bound. They leave out the layer's own vibrations and the entropy of its arrangements. The products apart have no energy here, so no rise to them is counted.", "°C": [200, 300, 400], "forward": {"rev-vdW-DF2_zero_point_change_to_the_top_eV": -0.02, "rev-vdW-DF2_prefactor_over_the_top_at_300_°C_per_s": "2.1e+12", "log10_rate_constant_per_s": {"rev-vdW-DF2": [9.0, 9.6, 10.0], "r²SCAN+rVV10": [8.7, 9.3, 9.8], "optB88-vdW": [9.7, 10.2, 10.5], "RPBE": [9.5, 10.0, 10.4], "range": [1.0, 0.9, 0.7], "range_without_RPBE": [1.0, 0.9, 0.7]}}, "from_the_gas": {"about": "Of an ideal gas that is trapped at every collision, and then either leaves or takes this step, on 15 sites a nm². It assumes a free way to where the path begins, which may be a ready hole in the layer, so the real chance may be orders of magnitude lower.", "collisions_per_site_and_s_at_10_Pa": [5000.0, 4600.0, 4200.0], "log10_chance_per_collision_if_the_way_in_is_free": {"rev-vdW-DF2": [0.0, 0.0, 0.0], "r²SCAN+rVV10": [0.0, 0.0, 0.0], "optB88-vdW": [0.0, 0.0, 0.0], "RPBE": [-22.7, -19.9, -17.9], "range": [22.7, 19.9, 17.9], "range_without_RPBE": [0.0, 0.0, 0.0]}}}, "in_rev-vdW-DF2": {"apart": {"Rh(acac)(CO)2*": "Rh to 5 Rh; C to 1 Rh (×4); O to 1 Rh"}, "along_the_path": {"before": {"eV_against_the_top_on_the_structures_mesh": -0.35, "parting_Rh1–O7_Å": 2.19, "bonded": "Rh to 5 Rh; C to 1 Rh (×4); O to 1 Rh"}, "top": {"eV_against_the_top_on_the_structures_mesh": 0.0, "parting_Rh1–O7_Å": 2.97, "bonded": "Rh to 5 Rh; C to 1 Rh (×4); O to 1 Rh"}, "after": {"eV_against_the_top_on_the_structures_mesh": -0.12, "parting_Rh1–O7_Å": 3.65, "bonded": "Rh to 5 Rh; O to 1 Rh (×2); C to 1 Rh (×4)"}}, "at_the_top": {"bonds_to_the_slab_Å": {"Rh1–Rh(s)": [2.64, 2.67, 2.67, 2.72, 2.76], "C8–Rh(s)": [2.17], "C10–Rh(s)": [2.21], "O15–Rh(s)": [2.03], "C16–Rh(s)": [1.97], "C18–Rh(s)": [1.98]}, "own_bonds_Å": {"C2–C6": 1.51, "C6–O7": 1.25, "C6–C8": 1.46, "C8–C10": 1.45, "C10–C11": 1.5, "C10–O15": 1.32, "Rh1–C16": 2.0, "C16–O17": 1.19, "Rh1–C18": 2.0, "C18–O19": 1.19}, "bader_charge_e": -0.88, "bader_charges_e": {"Rh1": 0.24, "C2": -0.01, "C6": 0.86, "O7": -1.09, "C8": -0.13, "C10": 0.62, "C11": 0.02, "O15": -1.02, "C16": 0.82, "O17": -1.1, "C18": 0.79, "O19": -1.1}, "work_function_eV": {"the_layer_alone": 4.57, "with_it": 4.68}, "wavenumbers_cm-1": "73i 74 85 91 99 103 117 122 133 144 154 167 202 205 221 227 259 275 340 348 368 371 387 411 417 460 471 541 591 626 824 875 902 954 982 992 998 1138 1201 1263 1330 1336 1368 1401 1404 1412 1414 1523 1755 1770 2908 2940 2965 2997 3022 3048 3050", "to_the_nearest_spectators_Å": ["H9–H(l) 2.23", "O15–H(l) 2.29", "O19–H(l) 2.30"], "structure_Å": "Rh1 0.00 0.00 0.79; C2 2.01 -0.25 3.63; H3 2.58 -0.13 4.56; H4 1.85 -1.33 3.48; H5 1.05 0.26 3.72; C6 2.81 0.33 2.49; O7 2.40 1.35 1.90; C8 4.08 -0.32 2.17; H9 4.29 -1.25 2.71; C10 5.24 0.50 1.87; C11 6.62 0.04 2.27; H12 6.92 0.55 3.20; H13 7.33 0.31 1.48; H14 6.66 -1.05 2.43; O15 5.13 1.80 1.66; C16 -1.05 1.61 1.33; O17 -0.75 2.39 2.16; C18 -1.05 -1.36 1.81; O19 -1.14 -1.66 2.95; Rh(s) -0.31 1.33 -1.50; Rh(s) 0.22 -1.36 -1.50; Rh(s) 2.09 0.38 -0.77; Rh(s) -2.53 0.94 0.20; Rh(s) -1.90 -1.81 0.08; Rh(s) 4.50 -0.50 0.04; Rh(s) 3.94 2.15 0.05; H(l) 2.96 -2.86 1.93; H(l) 6.38 3.70 1.33; H(l) -0.86 -3.89 2.44"}}, "notes": ["In RPBE the reactant lies above the free molecule at this structure, so barriers and rates from that state mean little there."], "doubts": ["Some of these results are doubtful; see the notes after them."], "notes_on_the_results": {"doubts": ["In rev-vdW-DF2 1 of 4 starts of Rh(acac)(CO)2* on the clean face didn't stay as they were. The lowest of those became Rh(CO)2* + acac*, 0.12 eV above the given state, which may be short-lived."]}, "run_times": ["a search for a fragment's layers with the learned potential PET-MAD (240 atoms): 11,881 s on 16 vCPUs (Intel Xeon).", "anneals by molecular dynamics, and relaxations with a learned potential, and not DFT (160 atoms): 40 s on one shared H100.", "relaxations with a learned potential, and not DFT (160 atoms): 2 s on one shared H100.", "rev-vdW-DF2 relaxation of a slab in our DFT code, 4 runs (160 atoms): 486 to 2,025 s each on 16 vCPUs (AMD EPYC, Intel Xeon).", "rev-vdW-DF2 single point on a slab in our DFT code, with a search for lower electronic states, 4 runs (160 to 179 atoms): 374 to 885 s each on 16 vCPUs (AMD EPYC, Intel Xeon).", "a search for a fragment's poses with the learned potential PET-MAD (139 atoms): 3,002 s on 16 vCPUs (Intel Xeon).", "a search for a step's saddles with the learned potential PET-MAD, 2 runs (139 to 179 atoms): 2,755 to 3,908 s each on 16 vCPUs (AMD EPYC, Intel Xeon).", "a search for a fragment's poses among spectators with the learned potential PET-MAD (179 atoms): 2,670 s on 16 vCPUs (AMD EPYC).", "rev-vdW-DF2 search for a saddle and its ends in our DFT code, with the learned potential PET-MAD choosing the steps (179 atoms): 3,920 s on 16 vCPUs (Intel Xeon).", "r²SCAN+rVV10 single point on a slab in our DFT code, with a search for lower electronic states, 2 runs (160 to 179 atoms): 283 to 495 s each on 16 vCPUs (AMD EPYC, Intel Xeon).", "optB88-vdW single point on a slab in our DFT code, with a search for lower electronic states, 2 runs (160 to 179 atoms): 85 to 97 s each on 16 vCPUs (AMD EPYC).", "RPBE single point on a slab in our DFT code, with a search for lower electronic states, 2 runs (160 to 179 atoms): 127 to 133 s each on 16 vCPUs (AMD EPYC, Intel Xeon).", "rev-vdW-DF2 force constants of an adsorbate by finite differences in our DFT code, 4 runs (179 atoms): 2,522 to 2,815 s each on 16 vCPUs (Intel Xeon)."]}